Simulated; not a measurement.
{"formula": "W6Co6C", "space_group": "Fd-3m", "property": "electric field gradients and quadrupole couplings", "method": {"name": "r²SCAN", "program": "dft", "known_error": "In our tests on 74 crystals, none a known magnet or with a U, 83 quadrupole couplings lay typically 10% from the measured ones, but small ones can be far off, and in four salts with nearly degenerate d orbitals Fe's Mössbauer splittings were mostly 1.6 to 3 times too large."}, "notes": ["The gradients are for atoms at rest. Vzz is the tensor's principal value of largest size. A coupling is the size of eQVzz/h, for the isotope's tabulated quadrupole moment Q (Stone, IAEA, INDC(NDS)-0833, 2021). A site's number counts its element's sites in the structure's order.", "Spin–orbit coupling is left out, which can move the gradients at and beside W. In our tests it moved some heavy elements' by next to nothing, and Bi's in Bi₂Se₃ by over half.", "We haven't compared a gradient at W with measurement, so the known error doesn't cover it.", "The gradients are those of the magnetic state, whose order, uneven filling of the orbitals or slight distortion can give a site a gradient or an asymmetry that the structure's symmetry forbids. Where it makes a site's atoms differ, the largest is given. An NQR line leaves out the hyperfine field of that order, which would split it.", "The remaining notes are on the crystal's structure and ground state.", "r²SCAN puts the magnetic metals Cr, Fe and Co too low in energy beside many of their compounds, so one that has been made can seem unstable, most of all where that element is among its competing phases.", "r²SCAN can give a metal moments that are too large, or that the real one lacks, and can choose the wrong order."], "caution": "Some of these results are doubtful; see the notes after them.", "structure": {"origin_choice": 2, "cell": {"a": 10.887}, "sites": [["W", "48f", 0.4278, 0.125, 0.125], ["Co", "16c", 0, 0, 0], ["Co", "32e", 0.2051, 0.2051, 0.2051], ["C", "8b", 0.375, 0.375, 0.375]], "relaxed_in": "r²SCAN", "starting_structure": "a calculated one from the Open Quantum Materials Database"}, "values": {"sites": {"W": {"Vzz_1e21_V_per_m2": 9.95, "asymmetry": 0.25}, "Co1": {"Vzz_1e21_V_per_m2": -2.67, "asymmetry": 0.0, "Vzz_axis": "along ⟨111⟩", "isotope": "59Co", "quadrupole_coupling_size_MHz": 27.1, "highest_NQR_line_MHz": 5.81}, "Co2": {"Vzz_1e21_V_per_m2": -0.1, "asymmetry": 0.0, "Vzz_axis": "along ⟨111⟩", "isotope": "59Co", "quadrupole_coupling_size_MHz": 1.0, "highest_NQR_line_MHz": 0.215}, "C": {"Vzz_1e21_V_per_m2": 0.0}}}, "ground_state": {"method": "r²SCAN", "program": "dft", "energy_above_hull_meV_per_atom": 40, "magnetic_order": "ferromagnetic"}, "notes_on_the_results": {"notes": ["At Co2, a coarser mesh of k-points changes the gradient by 5%.", "By Löwdin's projections, Co1's d orbitals hold 7.74 electrons, and dxy + dx²−y² − (dxz + dyz)/2 − dz² is −0.06, with z along the axis of Vzz; Co2's d orbitals hold 7.74 electrons, and dxy + dx²−y² − (dxz + dyz)/2 − dz² is −0.04, with z along the axis of Vzz. These counts move charge from anions to cations, so they compare only between sites with like neighbours, and to about 0.03 electron. A positive imbalance makes Vzz more positive, but uneven p orbitals, which aren't counted, often outweigh it.", "At W, a coarser mesh of k-points may change the gradient by up to a quarter, or by 0.04 × 10²¹ V/m² where it is small."]}, "run_times": {"this_property": ["r²SCAN single point with electric field gradients, 2 runs (26 atoms, spin-polarised): 39 s (6×6×6 k-mesh) and 47 s (7×7×7 k-mesh) on 16 vCPUs (AMD EPYC).", "r²SCAN single point (26 atoms, 7×7×7 k-mesh, spin-polarised): 35 s on 16 vCPUs (AMD EPYC).", "Together these used 32 vCPU-minutes."]}}